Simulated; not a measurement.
{"formula": "Zn2In2S5", "space_group": "R3m", "property": "an insulator's quasiparticle gap, with spin–orbit coupling", "method": {"name": "G₀W₀ with spin–orbit coupling, starting from the crystal as relaxed in r²SCAN+rVV10", "program": "dft", "run_in": "G₀W₀ with spin–orbit coupling", "as_run": ["G₀W₀ from r²SCAN, by the DFT code, on the structure that r²SCAN+rVV10 relaxed in the DFT code, with the screening's full dependence on frequency and without phonons. Each band edge is then moved as spin–orbit coupling moves it in r²SCAN."], "by_quantity": ["band gap, least direct gap: G₀W₀ from r²SCAN, plus r²SCAN's shift by spin–orbit coupling"], "in_general": "One step of many-body perturbation theory corrects the band edges, usually r²SCAN's. With elements beyond Ni, each then moves as spin–orbit coupling moves it in r²SCAN. Excitons and phonons are left out. On 23 heavy-atom crystals it missed measured gaps by 0.2 eV on average and 0.9 at worst, mostly too wide. Beyond those, CsF's was 0.8 too narrow. Copper's filled d levels make gaps about 1 eV too narrow, probably partly because our basis is incomplete. The DFT code calculates the quasiparticle levels, and r²SCAN's with and without the coupling. Our own scripts extrapolate the first in plane waves and k-points, interpolate them onto the crystal's denser bands, and add the coupling's effect.", "caveats": ["No parameter was fitted to measurement, but r²SCAN is G₀W₀'s usual start here because it came nearest to measured gaps in tests, which may have included this crystal."]}, "notes": ["G₀W₀ from r²SCAN, by the DFT code, on the structure that r²SCAN+rVV10 relaxed in the DFT code, with the screening's full dependence on frequency and without phonons. Each band edge is then moved as spin–orbit coupling moves it in r²SCAN."], "values": {"band_gap_by_G₀W₀_plus_r²SCAN's_shift_by_spin–orbit_coupling_in_eV": 1.09, "least_direct_gap_by_G₀W₀_plus_r²SCAN's_shift_by_spin–orbit_coupling_in_eV": 1.09, "excess_of_the_least_direct_gap_over_the_band_gap_by_G₀W₀_plus_r²SCAN's_shift_by_spin–orbit_coupling_in_eV": 0}, "structure": {"cell": {"a": 3.864, "c": 45.492}, "sites": [["Zn", "3a", 0, 0, 0], ["Zn", "3a", 0, 0, 0.1691], ["In", "3a", 0, 0, 0.407], ["In", "3a", 0, 0, 0.585], ["S", "3a", 0, 0, 0.0961], ["S", "3a", 0, 0, 0.2233], ["S", "3a", 0, 0, 0.3522], ["S", "3a", 0, 0, 0.4886], ["S", "3a", 0, 0, 0.951]], "relaxed_in": "r²SCAN+rVV10", "starting_structure": "a calculated one from the Materials Project"}, "notes_on_the_results": {"notes": ["Band gap in G₀W₀, with spin–orbit coupling: 1.09 eV, direct, at Γ. Without the coupling the band gap is 1.10 eV. The steps and the error that follow are of that gap.", "In r²SCAN without rVV10, G₀W₀'s two edge states lie 0.38 eV apart. With bare exact exchange in place of r²SCAN's exchange and correlation they would lie 7.0 eV apart, so screening takes back 5.9 eV. The quasiparticles' weights Z are 0.74 at the top and 0.78 at the bottom.", "Convergence: 392 k-points, with the screening and the empty bands cut off at 100 eV, give an unconverged 1.08 eV. Extrapolating the mesh, from 128 and 392 points, changes that by +0.03 eV. Extrapolating the basis, by runs with harder PAW files and cutoffs of up to 260 eV on a coarser mesh, and by a remainder that is fitted to higher cutoffs in small cells, changes it by −0.01 eV. The numerical error is about ±0.06 eV, mostly from the basis."], "on_the_method": {"caveats": ["The numerical error is about ±0.06 eV, mostly from the basis."], "uncertainty_of_the_calculation": {"band gap": "0.06 eV"}}}, "run_times": {"this_calculation": ["G₀W₀@r²SCAN quasiparticle energies with their ground state, 5 runs (9 atoms): from 5 s (4 k-points, 485 bands, 100 eV screening cutoff) to 34 s (4 k-points, 1,923 bands, 260 eV screening cutoff) on 4 vCPUs (AMD EPYC), summing to 78 s.", "G₀W₀@r²SCAN quasiparticle energies with their ground state, 2 runs (9 atoms, 485 bands, 100 eV screening cutoff): 20 s (64 k-points) and 79 s (128 k-points) on 16 vCPUs (Intel Xeon).", "G₀W₀@r²SCAN quasiparticle energies with their ground state (9 atoms, 392 k-points, 485 bands, 100 eV screening cutoff): 2.3 min on 60 vCPUs (AMD EPYC).", "r²SCAN+rVV10 single point with band energies, 3 runs (9 atoms, 128 k-points): from 6 s (bands at 16 k-points) to 9 s (bands at 44 k-points) on 4 vCPUs (AMD EPYC), summing to 21 s.", "r²SCAN single point, 2 runs (9 atoms): 4 s (64 k-points) and 8 s (200 k-points) on 4 vCPUs (AMD EPYC).", "r²SCAN single point with band energies, 3 runs (9 atoms, 128 k-points): from 6 s (bands at 1 k-point) to 14 s (bands at 88 k-points) on 4 vCPUs (AMD EPYC), summing to 27 s.", "r²SCAN+SOC single point with band energies (9 atoms, 100 k-points, with a search for the band edges over many further k-points): 58 s on 16 vCPUs (Intel Xeon).", "Together these used 3.2 vCPU-hours."]}}